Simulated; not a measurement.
{"series": "Ions by the loss of Cl from WCl5X, in the gas", "what_changes": "the ligand X", "about": "These values are gathered from the members' own records, and the series may have further members that aren't given here. A pair of members is compared in the methods that have both. The methods disagree on it if two put it in opposite orders, each by more than any stated margin, and it's otherwise too close to tell if one is within that margin. Signs are counted likewise. A percentage is null where the mean size is within the margin. Agreement between methods doesn't show that they're right.", "quantities": [{"quantity": "the threshold at 0 K of dissociative attachment, with the electron on what is lost, in eV", "methods_and_checks": ["A threshold is the least energy that an electron has to bring for the parts at rest, with no barrier or resonance calculated, and a negative one means that the step gives out energy. Single points in PySCF, in a triple-zeta basis with diffuse functions (quadruple zeta for CCSD(T)), on ωB97X-D3(BJ) structures, with a shared spin–orbit shift and, unless the value is vertical, zero-point energy. A member may never have been made. Each ion has the lowest form that any start reached. Other isomers weren't searched for, and may lie lower. Thresholds of attachment aren't checked against measurements."], "members": [{"member": "e⁻ + WHCl5 → WHCl4 + Cl⁻ (X = H)", "ωB97M-V": -1.53, "PBE0-D3(BJ)": -1.27, "r²SCAN-D4": -1.14, "B2GP-PLYP-D3(BJ)": -1.19, "CCSD(T)": -1.35}, {"member": "e⁻ + WEtCl5 → WEtCl4 + Cl⁻ (X = Et)", "ωB97M-V": -1.83, "PBE0-D3(BJ)": -1.54, "r²SCAN-D4": -1.37, "B2GP-PLYP-D3(BJ)": -1.4}, {"member": "e⁻ + W(iPr)Cl5 → W(iPr)Cl4 + Cl⁻ (X = iPr, isopropyl)", "ωB97M-V": -1.82, "PBE0-D3(BJ)": -1.56, "r²SCAN-D4": -1.41, "B2GP-PLYP-D3(BJ)": -1.4}, {"member": "e⁻ + W(tBu)Cl5 → W(tBu)Cl4 + Cl⁻ (X = tBu, tert-butyl)", "ωB97M-V": -1.88, "PBE0-D3(BJ)": -1.61, "r²SCAN-D4": -1.45, "B2GP-PLYP-D3(BJ)": -1.42}, {"member": "e⁻ + W(CF3)Cl5 → W(CF3)Cl4 + Cl⁻ (X = CF3, trifluoromethyl)", "ωB97M-V": -1.57, "PBE0-D3(BJ)": -1.3, "r²SCAN-D4": -1.09, "B2GP-PLYP-D3(BJ)": -1.14}, {"member": "e⁻ + W(vinyl)Cl5 → W(vinyl)Cl4 + Cl⁻ (X = vinyl, vinyl)", "note": "ωB97M-V lies 0.30 eV outside the other functionals' range for this value, so the main value is unsure. In smaller compounds of transition metals where it did so, CCSD(T) usually lay towards the others.", "ωB97M-V": -1.88, "PBE0-D3(BJ)": -1.58, "r²SCAN-D4": -1.4, "B2GP-PLYP-D3(BJ)": -1.46}, {"member": "e⁻ + WPhCl5 → WPhCl4 + Cl⁻ (X = Ph)", "note": "ωB97M-V lies 0.31 eV outside the other functionals' range for this value, so the main value is unsure. In smaller compounds of transition metals where it did so, CCSD(T) usually lay towards the others.", "ωB97M-V": -1.98, "PBE0-D3(BJ)": -1.66, "r²SCAN-D4": -1.47, "B2GP-PLYP-D3(BJ)": -1.49}, {"member": "e⁻ + WFCl5 → WFCl4 + Cl⁻ (X = F)", "ωB97M-V": -1.6, "PBE0-D3(BJ)": -1.25, "r²SCAN-D4": -1.0, "B2GP-PLYP-D3(BJ)": -1.11, "CCSD(T)": -1.35}, {"member": "e⁻ + WCl6 → WCl5 + Cl⁻ (X = Cl)", "ωB97M-V": -1.73, "PBE0-D3(BJ)": -1.34, "r²SCAN-D4": -1.11, "B2GP-PLYP-D3(BJ)": -1.2, "CCSD(T)": -1.46}, {"member": "e⁻ + WCl5(NCO) → WCl4(NCO) + Cl⁻ (X = NCO, isocyanato)", "note": "ωB97M-V lies 0.40 eV outside the other functionals' range for this value, so the main value is unsure. In smaller compounds of transition metals where it did so, CCSD(T) usually lay towards the others.", "ωB97M-V": -1.63, "PBE0-D3(BJ)": -1.23, "r²SCAN-D4": -0.98, "B2GP-PLYP-D3(BJ)": -1.06}, {"member": "e⁻ + WCl5(NH2) → WCl4(NH2) + Cl⁻ (X = NH2, amido)", "ωB97M-V": -1.89, "PBE0-D3(BJ)": -1.57, "r²SCAN-D4": -1.37, "B2GP-PLYP-D3(BJ)": -1.4, "CCSD(T)": -1.59}, {"member": "e⁻ + WCl5(NHMe) → WCl4(NHMe) + Cl⁻ (X = NHMe, methylamido)", "note": "ωB97M-V lies 0.32 eV outside the other functionals' range for this value, so the main value is unsure. In smaller compounds of transition metals where it did so, CCSD(T) usually lay towards the others.", "ωB97M-V": -1.78, "PBE0-D3(BJ)": -1.46, "r²SCAN-D4": -1.25, "B2GP-PLYP-D3(BJ)": -1.27}, {"member": "e⁻ + WCl5(NHtBu) → WCl4(NHtBu) + Cl⁻ (X = NHtBu, tert-butylamido)", "note": "ωB97M-V lies 0.31 eV outside the other functionals' range for this value, so the main value is unsure. In smaller compounds of transition metals where it did so, CCSD(T) usually lay towards the others.", "ωB97M-V": -1.82, "PBE0-D3(BJ)": -1.51, "r²SCAN-D4": -1.31, "B2GP-PLYP-D3(BJ)": -1.31}, {"member": "e⁻ + WCl5(NEtMe) → WCl4(NEtMe) + Cl⁻ (X = NEtMe, ethylmethylamido)", "note": "ωB97M-V lies 0.36 eV outside the other functionals' range for this value, so the main value is unsure. In smaller compounds of transition metals where it did so, CCSD(T) usually lay towards the others.", "ωB97M-V": -1.62, "PBE0-D3(BJ)": -1.26, "r²SCAN-D4": -1.0, "B2GP-PLYP-D3(BJ)": -1.04}, {"member": "e⁻ + WCl5(NEt2) → WCl4(NEt2) + Cl⁻ (X = NEt2, diethylamido)", "note": "ωB97M-V lies 0.35 eV outside the other functionals' range for this value, so the main value is unsure. In smaller compounds of transition metals where it did so, CCSD(T) usually lay towards the others.", "ωB97M-V": -1.66, "PBE0-D3(BJ)": -1.31, "r²SCAN-D4": -1.06, "B2GP-PLYP-D3(BJ)": -1.08}, {"member": "e⁻ + WCl5(NiPr2) → WCl4(NiPr2) + Cl⁻ (X = NiPr2, diisopropylamido)", "note": "ωB97M-V lies 0.32 eV outside the other functionals' range for this value, so the main value is unsure. In smaller compounds of transition metals where it did so, CCSD(T) usually lay towards the others.", "ωB97M-V": -1.95, "PBE0-D3(BJ)": -1.63, "r²SCAN-D4": -1.36, "B2GP-PLYP-D3(BJ)": -1.39}, {"member": "e⁻ + WCl5(OH) → WCl4(OH) + Cl⁻ (X = OH, hydroxo)", "ωB97M-V": -1.7, "PBE0-D3(BJ)": -1.36, "r²SCAN-D4": -1.13, "B2GP-PLYP-D3(BJ)": -1.22, "CCSD(T)": -1.45}, {"member": "e⁻ + WCl5(OEt) → WCl4(OEt) + Cl⁻ (X = OEt, ethoxo)", "note": "ωB97M-V lies 0.37 eV outside the other functionals' range for this value, so the main value is unsure. In smaller compounds of transition metals where it did so, CCSD(T) usually lay towards the others.", "ωB97M-V": -1.52, "PBE0-D3(BJ)": -1.15, "r²SCAN-D4": -0.91, "B2GP-PLYP-D3(BJ)": -0.99}, {"member": "e⁻ + WCl5(OiPr) → WCl4(OiPr) + Cl⁻ (X = OiPr, isopropoxo)", "note": "ωB97M-V lies 0.37 eV outside the other functionals' range for this value, so the main value is unsure. In smaller compounds of transition metals where it did so, CCSD(T) usually lay towards the others.", "ωB97M-V": -1.53, "PBE0-D3(BJ)": -1.16, "r²SCAN-D4": -0.93, "B2GP-PLYP-D3(BJ)": -1.0}, {"member": "e⁻ + WCl5(OtBu) → WCl4(OtBu) + Cl⁻ (X = OtBu, tert-butoxo)", "note": "ωB97M-V lies 0.37 eV outside the other functionals' range for this value, so the main value is unsure. In smaller compounds of transition metals where it did so, CCSD(T) usually lay towards the others.", "ωB97M-V": -1.54, "PBE0-D3(BJ)": -1.17, "r²SCAN-D4": -0.92, "B2GP-PLYP-D3(BJ)": -1.0}, {"member": "e⁻ + WCl5(OSiMe3) → WCl4(OSiMe3) + Cl⁻ (X = OSiMe3, trimethylsiloxo)", "note": "ωB97M-V lies 0.37 eV outside the other functionals' range for this value, so the main value is unsure. In smaller compounds of transition metals where it did so, CCSD(T) usually lay towards the others.", "ωB97M-V": -1.62, "PBE0-D3(BJ)": -1.25, "r²SCAN-D4": -0.99, "B2GP-PLYP-D3(BJ)": -1.1}, {"member": "e⁻ + WCl5(SH) → WCl4(SH) + Cl⁻ (X = SH, sulfanyl)", "ωB97M-V": -2.01, "PBE0-D3(BJ)": -1.67, "r²SCAN-D4": -1.5, "B2GP-PLYP-D3(BJ)": -1.49, "CCSD(T)": -1.72}, {"member": "e⁻ + WCl5(SMe) → WCl4(SMe) + Cl⁻ (X = SMe, methanethiolato)", "note": "ωB97M-V lies 0.34 eV outside the other functionals' range for this value, so the main value is unsure. In smaller compounds of transition metals where it did so, CCSD(T) usually lay towards the others.", "ωB97M-V": -1.96, "PBE0-D3(BJ)": -1.62, "r²SCAN-D4": -1.45, "B2GP-PLYP-D3(BJ)": -1.42}], "agreement": {"margin": 0.05, "all methods": {"on_each_member's_sign": {"agree": 23, "disagree": 0}, "on_each_pair's_order": {"agree": 174, "disagree": 9, "too_close_to_tell": 70}}, "PBE0-D3(BJ) against ωB97M-V": {"on_each_member's_sign": {"agree": 23, "disagree": 0}, "on_each_pair's_order": {"agree": 192, "disagree": 1, "too_close_to_tell": 60}, "mean_difference": 0.33, "mean_absolute_difference_as_percent_of_the_mean_size": 19.0, "mean_absolute_difference_in_changes_between_members_as_percent_of_their_mean_size": 25.1}, "r²SCAN-D4 against ωB97M-V": {"on_each_member's_sign": {"agree": 23, "disagree": 0}, "on_each_pair's_order": {"agree": 184, "disagree": 7, "too_close_to_tell": 62}, "mean_difference": 0.541, "mean_absolute_difference_as_percent_of_the_mean_size": 31.1, "mean_absolute_difference_in_changes_between_members_as_percent_of_their_mean_size": 46.1}, "B2GP-PLYP-D3(BJ) against ωB97M-V": {"on_each_member's_sign": {"agree": 23, "disagree": 0}, "on_each_pair's_order": {"agree": 183, "disagree": 8, "too_close_to_tell": 62}, "mean_difference": 0.499, "mean_absolute_difference_as_percent_of_the_mean_size": 28.6, "mean_absolute_difference_in_changes_between_members_as_percent_of_their_mean_size": 35.2}, "CCSD(T) against ωB97M-V": {"on_each_member's_sign": {"agree": 6, "disagree": 0}, "on_each_pair's_order": {"agree": 13, "disagree": 0, "too_close_to_tell": 2}, "mean_difference": 0.257, "mean_absolute_difference_as_percent_of_the_mean_size": 14.7, "mean_absolute_difference_in_changes_between_members_as_percent_of_their_mean_size": 22.4}}}, {"quantity": "the threshold at 0 K of dissociative ionisation, in eV", "methods_and_checks": ["A threshold is the least energy that an electron has to bring for the parts at rest, with no barrier or resonance calculated, and a negative one means that the step gives out energy. Single points in PySCF, in a triple-zeta basis with diffuse functions (quadruple zeta for CCSD(T)), on ωB97X-D3(BJ) structures, with a shared spin–orbit shift and, unless the value is vertical, zero-point energy. A member may never have been made. Each ion has the lowest form that any start reached. Other isomers weren't searched for, and may lie lower. The check that follows covers only the members that are marked as within it. On 16 measured thresholds of dissociative ionisation (of halomethanes, three hydrides and three carbonyls), ωB97M-V is off by a mean of 0.25 eV (2.1%), which passes the limit of 3% that was set beforehand, as do its trends."], "members": [{"member": "e⁻ + WHCl5 → WHCl4⁺ + Cl + 2 e⁻ (X = H)", "ωB97M-V": 10.37, "PBE0-D3(BJ)": 10.37, "r²SCAN-D4": 10.38, "B2GP-PLYP-D3(BJ)": 10.32, "CCSD(T)": 10.33}, {"member": "e⁻ + WEtCl5 → WEtCl4⁺ + Cl + 2 e⁻ (X = Et)", "ωB97M-V": 9.98, "PBE0-D3(BJ)": 9.97, "r²SCAN-D4": 10.01, "B2GP-PLYP-D3(BJ)": 9.98}, {"member": "e⁻ + W(iPr)Cl5 → W(iPr)Cl4⁺ + Cl + 2 e⁻ (X = iPr, isopropyl)", "note": "The triplet of W(iPr)Cl4⁺ lies too close to its singlet to be sure of its spin.", "ωB97M-V": 9.91, "PBE0-D3(BJ)": 9.85, "r²SCAN-D4": 9.87, "B2GP-PLYP-D3(BJ)": 9.9}, {"member": "e⁻ + W(tBu)Cl5 → W(tBu)Cl4⁺ + Cl + 2 e⁻ (X = tBu, tert-butyl)", "note": "The methods disagree on the spin of W(tBu)Cl4⁺: the triplet is lower in ωB97M-V, by up to 0.33 eV. The relaxed W(tBu)Cl4⁺ is taken as the singlet in every method. ", "ωB97M-V": 9.82, "PBE0-D3(BJ)": 9.75, "r²SCAN-D4": 9.78, "B2GP-PLYP-D3(BJ)": 9.81}, {"member": "e⁻ + W(CF3)Cl5 → W(CF3)Cl4⁺ + Cl + 2 e⁻ (X = CF3, trifluoromethyl)", "ωB97M-V": 10.66, "PBE0-D3(BJ)": 10.61, "r²SCAN-D4": 10.64, "B2GP-PLYP-D3(BJ)": 10.65}, {"member": "e⁻ + W(vinyl)Cl5 → W(vinyl)Cl4⁺ + Cl + 2 e⁻ (X = vinyl, vinyl)", "ωB97M-V": 10.02, "PBE0-D3(BJ)": 10.02, "r²SCAN-D4": 10.07, "B2GP-PLYP-D3(BJ)": 10.01}, {"member": "e⁻ + WPhCl5 → WPhCl4⁺ + Cl + 2 e⁻ (X = Ph)", "ωB97M-V": 9.68, "PBE0-D3(BJ)": 9.63, "r²SCAN-D4": 9.68, "B2GP-PLYP-D3(BJ)": 9.65}, {"member": "e⁻ + WFCl5 → WFCl4⁺ + Cl + 2 e⁻ (X = F)", "ωB97M-V": 10.82, "PBE0-D3(BJ)": 10.87, "r²SCAN-D4": 10.94, "B2GP-PLYP-D3(BJ)": 10.86, "CCSD(T)": 10.83}, {"member": "e⁻ + WCl6 → WCl5⁺ + Cl + 2 e⁻ (X = Cl)", "ωB97M-V": 10.68, "PBE0-D3(BJ)": 10.72, "r²SCAN-D4": 10.79, "B2GP-PLYP-D3(BJ)": 10.71, "CCSD(T)": 10.68}, {"member": "e⁻ + WCl5(NCO) → WCl4(NCO)⁺ + Cl + 2 e⁻ (X = NCO, isocyanato)", "ωB97M-V": 10.52, "PBE0-D3(BJ)": 10.57, "r²SCAN-D4": 10.64, "B2GP-PLYP-D3(BJ)": 10.54}, {"member": "e⁻ + WCl5(NH2) → WCl4(NH2)⁺ + Cl + 2 e⁻ (X = NH2, amido)", "ωB97M-V": 10.22, "PBE0-D3(BJ)": 10.23, "r²SCAN-D4": 10.28, "B2GP-PLYP-D3(BJ)": 10.26, "CCSD(T)": 10.26}, {"member": "e⁻ + WCl5(NHMe) → WCl4(NHMe)⁺ + Cl + 2 e⁻ (X = NHMe, methylamido)", "ωB97M-V": 10.16, "PBE0-D3(BJ)": 10.16, "r²SCAN-D4": 10.22, "B2GP-PLYP-D3(BJ)": 10.2}, {"member": "e⁻ + WCl5(NHtBu) → WCl4(NHtBu)⁺ + Cl + 2 e⁻ (X = NHtBu, tert-butylamido)", "ωB97M-V": 9.84, "PBE0-D3(BJ)": 9.82, "r²SCAN-D4": 9.87, "B2GP-PLYP-D3(BJ)": 9.89}, {"member": "e⁻ + WCl5(NEtMe) → WCl4(NEtMe)⁺ + Cl + 2 e⁻ (X = NEtMe, ethylmethylamido)", "ωB97M-V": 9.88, "PBE0-D3(BJ)": 9.87, "r²SCAN-D4": 9.96, "B2GP-PLYP-D3(BJ)": 9.95}, {"member": "e⁻ + WCl5(NEt2) → WCl4(NEt2)⁺ + Cl + 2 e⁻ (X = NEt2, diethylamido)", "ωB97M-V": 9.76, "PBE0-D3(BJ)": 9.74, "r²SCAN-D4": 9.82, "B2GP-PLYP-D3(BJ)": 9.83}, {"member": "e⁻ + WCl5(NiPr2) → WCl4(NiPr2)⁺ + Cl + 2 e⁻ (X = NiPr2, diisopropylamido)", "ωB97M-V": 9.34, "PBE0-D3(BJ)": 9.32, "r²SCAN-D4": 9.42, "B2GP-PLYP-D3(BJ)": 9.38}, {"member": "e⁻ + WCl5(OH) → WCl4(OH)⁺ + Cl + 2 e⁻ (X = OH, hydroxo)", "ωB97M-V": 10.44, "PBE0-D3(BJ)": 10.47, "r²SCAN-D4": 10.55, "B2GP-PLYP-D3(BJ)": 10.45, "CCSD(T)": 10.44}, {"member": "e⁻ + WCl5(OEt) → WCl4(OEt)⁺ + Cl + 2 e⁻ (X = OEt, ethoxo)", "ωB97M-V": 10.21, "PBE0-D3(BJ)": 10.21, "r²SCAN-D4": 10.28, "B2GP-PLYP-D3(BJ)": 10.2}, {"member": "e⁻ + WCl5(OiPr) → WCl4(OiPr)⁺ + Cl + 2 e⁻ (X = OiPr, isopropoxo)", "ωB97M-V": 10.14, "PBE0-D3(BJ)": 10.13, "r²SCAN-D4": 10.19, "B2GP-PLYP-D3(BJ)": 10.12}, {"member": "e⁻ + WCl5(OtBu) → WCl4(OtBu)⁺ + Cl + 2 e⁻ (X = OtBu, tert-butoxo)", "ωB97M-V": 10.04, "PBE0-D3(BJ)": 10.07, "r²SCAN-D4": 10.11, "B2GP-PLYP-D3(BJ)": 10.09}, {"member": "e⁻ + WCl5(OSiMe3) → WCl4(OSiMe3)⁺ + Cl + 2 e⁻ (X = OSiMe3, trimethylsiloxo)", "ωB97M-V": 9.99, "PBE0-D3(BJ)": 10.0, "r²SCAN-D4": 10.09, "B2GP-PLYP-D3(BJ)": 10.04}, {"member": "e⁻ + WCl5(SH) → WCl4(SH)⁺ (rearranged) + Cl + 2 e⁻ (X = SH, sulfanyl)", "note": "WCl4(SH)⁺ has 1 stretched or broken S–H bond (3.74 Å) and 1 new Cl–H contact at a bonding distance (1.29 Å). So this value isn't comparable with an intact ion's.", "ωB97M-V": 9.8, "PBE0-D3(BJ)": 9.98, "r²SCAN-D4": 10.1, "B2GP-PLYP-D3(BJ)": 9.73, "CCSD(T)": 9.73}, {"member": "e⁻ + WCl5(SMe) → WCl4(SMe)⁺ + Cl + 2 e⁻ (X = SMe, methanethiolato)", "ωB97M-V": 10.05, "PBE0-D3(BJ)": 10.07, "r²SCAN-D4": 10.12, "B2GP-PLYP-D3(BJ)": 10.11}], "agreement": {"margin": 0.05, "all methods": {"on_each_member's_sign": {"agree": 23, "disagree": 0}, "on_each_pair's_order": {"agree": 220, "disagree": 6, "too_close_to_tell": 27}}, "PBE0-D3(BJ) against ωB97M-V": {"on_each_member's_sign": {"agree": 23, "disagree": 0}, "on_each_pair's_order": {"agree": 228, "disagree": 2, "too_close_to_tell": 23}, "mean_difference": 0.00435, "mean_absolute_difference_as_percent_of_the_mean_size": 0.3, "mean_absolute_difference_in_changes_between_members_as_percent_of_their_mean_size": 12.6}, "r²SCAN-D4 against ωB97M-V": {"on_each_member's_sign": {"agree": 23, "disagree": 0}, "on_each_pair's_order": {"agree": 222, "disagree": 3, "too_close_to_tell": 28}, "mean_difference": 0.0643, "mean_absolute_difference_as_percent_of_the_mean_size": 0.7, "mean_absolute_difference_in_changes_between_members_as_percent_of_their_mean_size": 17.6}, "B2GP-PLYP-D3(BJ) against ωB97M-V": {"on_each_member's_sign": {"agree": 23, "disagree": 0}, "on_each_pair's_order": {"agree": 231, "disagree": 0, "too_close_to_tell": 22}, "mean_difference": 0.0152, "mean_absolute_difference_as_percent_of_the_mean_size": 0.3, "mean_absolute_difference_in_changes_between_members_as_percent_of_their_mean_size": 10.9}, "CCSD(T) against ωB97M-V": {"on_each_member's_sign": {"agree": 6, "disagree": 0}, "on_each_pair's_order": {"agree": 15, "disagree": 0}, "mean_difference": -0.01, "mean_absolute_difference_as_percent_of_the_mean_size": 0.3, "mean_absolute_difference_in_changes_between_members_as_percent_of_their_mean_size": 10.7}}}, {"quantity": "the threshold at 0 K of dissociative attachment, with the electron on what remains, in eV", "methods_and_checks": ["A threshold is the least energy that an electron has to bring for the parts at rest, with no barrier or resonance calculated, and a negative one means that the step gives out energy. Single points in PySCF, in a triple-zeta basis with diffuse functions (quadruple zeta for CCSD(T)), on ωB97X-D3(BJ) structures, with a shared spin–orbit shift and, unless the value is vertical, zero-point energy. A member may never have been made. Each ion has the lowest form that any start reached. Other isomers weren't searched for, and may lie lower. Thresholds of attachment aren't checked against measurements."], "members": [{"member": "e⁻ + WHCl5 → WHCl4⁻ + Cl (X = H)", "note": "CCSD(T) is unsure, since its triples move it by 0.66 eV for this value.", "ωB97M-V": -1.18, "PBE0-D3(BJ)": -0.75, "r²SCAN-D4": -0.48, "B2GP-PLYP-D3(BJ)": -0.67, "CCSD(T)": -0.98}, {"member": "e⁻ + WEtCl5 → WEtCl4⁻ + Cl (X = Et)", "note": "ωB97M-V lies 0.47 eV outside the other functionals' range for this value, so the main value is unsure. In smaller compounds of transition metals where it did so, CCSD(T) usually lay towards the others.", "ωB97M-V": -1.32, "PBE0-D3(BJ)": -0.85, "r²SCAN-D4": -0.49, "B2GP-PLYP-D3(BJ)": -0.71}, {"member": "e⁻ + W(iPr)Cl5 → W(iPr)Cl4⁻ + Cl (X = iPr, isopropyl)", "note": "ωB97M-V lies 0.44 eV outside the other functionals' range for this value, so the main value is unsure. In smaller compounds of transition metals where it did so, CCSD(T) usually lay towards the others.", "ωB97M-V": -1.29, "PBE0-D3(BJ)": -0.86, "r²SCAN-D4": -0.5, "B2GP-PLYP-D3(BJ)": -0.68}, {"member": "e⁻ + W(tBu)Cl5 → W(tBu)Cl4⁻ + Cl (X = tBu, tert-butyl)", "note": "ωB97M-V lies 0.45 eV outside the other functionals' range for this value, so the main value is unsure. In smaller compounds of transition metals where it did so, CCSD(T) usually lay towards the others. ", "ωB97M-V": -1.38, "PBE0-D3(BJ)": -0.93, "r²SCAN-D4": -0.57, "B2GP-PLYP-D3(BJ)": -0.73}, {"member": "e⁻ + W(CF3)Cl5 → W(CF3)Cl4⁻ + Cl (X = CF3, trifluoromethyl)", "note": "ωB97M-V lies 0.48 eV outside the other functionals' range for this value, so the main value is unsure. In smaller compounds of transition metals where it did so, CCSD(T) usually lay towards the others.", "ωB97M-V": -1.88, "PBE0-D3(BJ)": -1.4, "r²SCAN-D4": -0.99, "B2GP-PLYP-D3(BJ)": -1.25}, {"member": "e⁻ + W(vinyl)Cl5 → W(vinyl)Cl4⁻ + Cl (X = vinyl, vinyl)", "note": "ωB97M-V lies 0.49 eV outside the other functionals' range for this value, so the main value is unsure. In smaller compounds of transition metals where it did so, CCSD(T) usually lay towards the others.", "ωB97M-V": -1.46, "PBE0-D3(BJ)": -0.96, "r²SCAN-D4": -0.59, "B2GP-PLYP-D3(BJ)": -0.82}, {"member": "e⁻ + WPhCl5 → WPhCl4⁻ + Cl (X = Ph)", "note": "ωB97M-V lies 0.51 eV outside the other functionals' range for this value, so the main value is unsure. In smaller compounds of transition metals where it did so, CCSD(T) usually lay towards the others.", "ωB97M-V": -1.6, "PBE0-D3(BJ)": -1.09, "r²SCAN-D4": -0.69, "B2GP-PLYP-D3(BJ)": -0.87}, {"member": "e⁻ + WFCl5 → WFCl4⁻ + Cl (X = F)", "note": "CCSD(T) is unsure, since its triples move it by 0.88 eV for this value.", "ωB97M-V": -1.39, "PBE0-D3(BJ)": -0.84, "r²SCAN-D4": -0.35, "B2GP-PLYP-D3(BJ)": -0.72, "CCSD(T)": -1.11}, {"member": "e⁻ + WCl6 → WCl5⁻ + Cl (X = Cl)", "note": "CCSD(T) is unsure, since its triples move it by 0.90 eV for this value.", "ωB97M-V": -1.72, "PBE0-D3(BJ)": -1.12, "r²SCAN-D4": -0.67, "B2GP-PLYP-D3(BJ)": -0.96, "CCSD(T)": -1.39}, {"member": "e⁻ + WCl5(NCO) → WCl4(NCO)⁻ + Cl (X = NCO, isocyanato)", "note": "ωB97M-V lies 0.60 eV outside the other functionals' range for this value, so the main value is unsure. In smaller compounds of transition metals where it did so, CCSD(T) usually lay towards the others.", "ωB97M-V": -1.59, "PBE0-D3(BJ)": -1.0, "r²SCAN-D4": -0.52, "B2GP-PLYP-D3(BJ)": -0.82}, {"member": "e⁻ + WCl5(NH2) → WCl4(NH2)⁻ + Cl (X = NH2, amido)", "note": "CCSD(T) is unsure, since its triples move it by 0.83 eV for this value.", "ωB97M-V": -1.43, "PBE0-D3(BJ)": -0.91, "r²SCAN-D4": -0.5, "B2GP-PLYP-D3(BJ)": -0.73, "CCSD(T)": -1.09}, {"member": "e⁻ + WCl5(NHMe) → WCl4(NHMe)⁻ + Cl (X = NHMe, methylamido)", "note": "ωB97M-V lies 0.51 eV outside the other functionals' range for this value, so the main value is unsure. In smaller compounds of transition metals where it did so, CCSD(T) usually lay towards the others.", "ωB97M-V": -1.26, "PBE0-D3(BJ)": -0.75, "r²SCAN-D4": -0.32, "B2GP-PLYP-D3(BJ)": -0.53}, {"member": "e⁻ + WCl5(NHtBu) → WCl4(NHtBu)⁻ + Cl (X = NHtBu, tert-butylamido)", "note": "ωB97M-V lies 0.51 eV outside the other functionals' range for this value, so the main value is unsure. In smaller compounds of transition metals where it did so, CCSD(T) usually lay towards the others.", "ωB97M-V": -1.34, "PBE0-D3(BJ)": -0.82, "r²SCAN-D4": -0.42, "B2GP-PLYP-D3(BJ)": -0.58}, {"member": "e⁻ + WCl5(NEtMe) → WCl4(NEtMe)⁻ + Cl (X = NEtMe, ethylmethylamido)", "note": "ωB97M-V lies 0.52 eV outside the other functionals' range for this value, so the main value is unsure. In smaller compounds of transition metals where it did so, CCSD(T) usually lay towards the others.", "ωB97M-V": -1.0, "PBE0-D3(BJ)": -0.48, "r²SCAN-D4": -0.05, "B2GP-PLYP-D3(BJ)": -0.21}, {"member": "e⁻ + WCl5(NEt2) → WCl4(NEt2)⁻ + Cl (X = NEt2, diethylamido)", "note": "ωB97M-V lies 0.53 eV outside the other functionals' range for this value, so the main value is unsure. In smaller compounds of transition metals where it did so, CCSD(T) usually lay towards the others.", "ωB97M-V": -1.07, "PBE0-D3(BJ)": -0.54, "r²SCAN-D4": -0.11, "B2GP-PLYP-D3(BJ)": -0.27}, {"member": "e⁻ + WCl5(NiPr2) → WCl4(NiPr2)⁻ + Cl (X = NiPr2, diisopropylamido)", "note": "ωB97M-V lies 0.50 eV outside the other functionals' range for this value, so the main value is unsure. In smaller compounds of transition metals where it did so, CCSD(T) usually lay towards the others.", "ωB97M-V": -1.21, "PBE0-D3(BJ)": -0.71, "r²SCAN-D4": -0.28, "B2GP-PLYP-D3(BJ)": -0.41}, {"member": "e⁻ + WCl5(OH) → WCl4(OH)⁻ + Cl (X = OH, hydroxo)", "note": "CCSD(T) is unsure, since its triples move it by 0.84 eV for this value.", "ωB97M-V": -1.39, "PBE0-D3(BJ)": -0.88, "r²SCAN-D4": -0.44, "B2GP-PLYP-D3(BJ)": -0.74, "CCSD(T)": -1.14}, {"member": "e⁻ + WCl5(OEt) → WCl4(OEt)⁻ + Cl (X = OEt, ethoxo)", "note": "ωB97M-V lies 0.54 eV outside the other functionals' range for this value, so the main value is unsure. In smaller compounds of transition metals where it did so, CCSD(T) usually lay towards the others.", "ωB97M-V": -0.89, "PBE0-D3(BJ)": -0.35, "r²SCAN-D4": 0.09, "B2GP-PLYP-D3(BJ)": -0.15}, {"member": "e⁻ + WCl5(OiPr) → WCl4(OiPr)⁻ + Cl (X = OiPr, isopropoxo)", "note": "ωB97M-V lies 0.54 eV outside the other functionals' range for this value, so the main value is unsure. In smaller compounds of transition metals where it did so, CCSD(T) usually lay towards the others.", "ωB97M-V": -0.87, "PBE0-D3(BJ)": -0.33, "r²SCAN-D4": 0.1, "B2GP-PLYP-D3(BJ)": -0.12}, {"member": "e⁻ + WCl5(OtBu) → WCl4(OtBu)⁻ + Cl (X = OtBu, tert-butoxo)", "note": "ωB97M-V lies 0.53 eV outside the other functionals' range for this value, so the main value is unsure. In smaller compounds of transition metals where it did so, CCSD(T) usually lay towards the others.", "ωB97M-V": -0.74, "PBE0-D3(BJ)": -0.21, "r²SCAN-D4": 0.21, "B2GP-PLYP-D3(BJ)": 0.01}, {"member": "e⁻ + WCl5(OSiMe3) → WCl4(OSiMe3)⁻ + Cl (X = OSiMe3, trimethylsiloxo)", "note": "ωB97M-V lies 0.55 eV outside the other functionals' range for this value, so the main value is unsure. In smaller compounds of transition metals where it did so, CCSD(T) usually lay towards the others.", "ωB97M-V": -0.9, "PBE0-D3(BJ)": -0.35, "r²SCAN-D4": 0.08, "B2GP-PLYP-D3(BJ)": -0.18}, {"member": "e⁻ + WCl5(SH) → WCl4(SH)⁻ + Cl (X = SH, sulfanyl)", "note": "ωB97M-V is 0.36 eV from CCSD(T) for this value, so the main value is unsure. CCSD(T) is unsure, since its triples move it by 0.87 eV for this value.", "ωB97M-V": -1.82, "PBE0-D3(BJ)": -1.28, "r²SCAN-D4": -0.89, "B2GP-PLYP-D3(BJ)": -1.06, "CCSD(T)": -1.47}, {"member": "e⁻ + WCl5(SMe) → WCl4(SMe)⁻ + Cl (X = SMe, methanethiolato)", "note": "ωB97M-V lies 0.55 eV outside the other functionals' range for this value, so the main value is unsure. In smaller compounds of transition metals where it did so, CCSD(T) usually lay towards the others.", "ωB97M-V": -1.63, "PBE0-D3(BJ)": -1.08, "r²SCAN-D4": -0.69, "B2GP-PLYP-D3(BJ)": -0.83}], "agreement": {"margin": 0.05, "all methods": {"on_each_member's_sign": {"agree": 18, "disagree": 4, "too_close_to_tell": 1}, "on_each_pair's_order": {"agree": 202, "disagree": 8, "too_close_to_tell": 43}}, "PBE0-D3(BJ) against ωB97M-V": {"on_each_member's_sign": {"agree": 23, "disagree": 0}, "on_each_pair's_order": {"agree": 221, "disagree": 0, "too_close_to_tell": 32}, "mean_difference": 0.516, "mean_absolute_difference_as_percent_of_the_mean_size": 39.1, "mean_absolute_difference_in_changes_between_members_as_percent_of_their_mean_size": 13.5}, "r²SCAN-D4 against ωB97M-V": {"on_each_member's_sign": {"agree": 18, "disagree": 4, "too_close_to_tell": 1}, "on_each_pair's_order": {"agree": 208, "disagree": 7, "too_close_to_tell": 38}, "mean_difference": 0.926, "mean_absolute_difference_as_percent_of_the_mean_size": 70.1, "mean_absolute_difference_in_changes_between_members_as_percent_of_their_mean_size": 25.6}, "B2GP-PLYP-D3(BJ) against ωB97M-V": {"on_each_member's_sign": {"agree": 22, "disagree": 0, "too_close_to_tell": 1}, "on_each_pair's_order": {"agree": 214, "disagree": 2, "too_close_to_tell": 37}, "mean_difference": 0.71, "mean_absolute_difference_as_percent_of_the_mean_size": 53.8, "mean_absolute_difference_in_changes_between_members_as_percent_of_their_mean_size": 23.6}, "CCSD(T) against ωB97M-V": {"on_each_member's_sign": {"agree": 6, "disagree": 0}, "on_each_pair's_order": {"agree": 12, "disagree": 0, "too_close_to_tell": 3}, "mean_difference": 0.292, "mean_absolute_difference_as_percent_of_the_mean_size": 19.6, "mean_absolute_difference_in_changes_between_members_as_percent_of_their_mean_size": 25.3}}}]}